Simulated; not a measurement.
{"formula": "Hf2.5Y2.5Ge4", "space_group": "Pnma", "property": "random alloy", "of": {"alloy": "(Hf1-xYx)5Ge4", "x": 0.5}, "method": {"name": "r²SCAN on a special quasirandom cell of 36 atoms, at 0 K and without the entropy of mixing", "program": "The DFT code, and icet 4.0 for the arrangement", "known_error": "We have no test on such alloys, and in our tests on eight alloys of two metals, the mixing energy missed the measured or fitted one by 17 meV per atom on average, and by 48 in Cu–Au."}, "notes": ["Hf is spread evenly over 3 kinds of site, though real atoms may prefer one."], "values": {"mixing_energy_meV_per_atom": 82.4, "interaction_parameter_eV_per_shared_site": 0.593, "formation_energy_eV_per_atom": -0.797, "density_g_per_cm3": 8.33, "volume_Å3_per_atom": 21.25, "volume_above_vegards_law_percent": -0.5}, "structure": {"cell": {"a": 7.339, "b": 13.98, "c": 7.458}, "sites": [[{"Hf": 0.5, "Y": 0.5}, "4c", 0.2051, 0.25, 0.0036], [{"Hf": 0.5, "Y": 0.5}, "8d", 0.0305, 0.102, 0.3265], [{"Hf": 0.5, "Y": 0.5}, "8d", 0.1247, 0.6198, 0.1621], ["Ge", "4c", 0.0758, 0.25, 0.6221], ["Ge", "4c", 0.3384, 0.25, 0.359], ["Ge", "8d", 0.2194, 0.0433, 0.968]], "relaxed_in": "r²SCAN", "starting_structure": "one between the relaxed Hf5Ge4 and Y5Ge4, both begun in the structure of Hf5Ge4, which is a calculated one from the Materials Project"}, "ground_state": {"method": "r²SCAN", "program": "dft", "energy_above_hull_meV_per_atom": 121}, "notes_on_the_results": {"notes": ["Y5Ge4 relaxes far from this structure, into space group Cmce, and the mixing energy and Vegard's law are taken from that form.", "By a learned potential, Y5Ge4 would distort in this structure and gain 2 meV per atom. Its energy and volume leave that out, while the alloy's cell was free to distort, so the mixing energy may be too low, and the departure from Vegard's law may be the distortion's.", "Among measured and predicted phases the hull is of Y2Hf3Ge4 (P2_1/c), Y4Ge3 (I-43d) and YGe (Cmcm), and lies 39 meV per atom below those end members.", "The mixing energy takes the end members on the cell's own k-points, and would be 82.4 meV per atom with them on their usual meshes. In our tests on small cells of metals, the k-points left errors of up to 4 meV per atom in the mixing energy.", "Neither end member was found to have moments, and the cell was calculated without spin. Another cell, which was started with parallel spins on Hf, gave a mixing energy of 82.4 meV per atom, at x = 0.5.", "The structure is the supercell's average, in Hf5Ge4's symmetry, and the atoms lie up to 0.25 Å from its sites. A learned potential took the relaxation's first steps, and DFT finished it.", "The formation energy is relative to hcp Hf, hcp Y (ferromagnetic in r²SCAN, unlike the real metal; the moments lower that metal by about 40 meV per Y atom) and diamond Ge."]}, "run_times": {"this_property": ["The learned potential PET-MAD, first guess at the structure, which DFT may not use, 2 runs (36 atoms): 13 s each on 4 vCPUs.", "r²SCAN single point, 5 runs (36 atoms): from 55 s (48 k-points, light settings) to 3.6 min (48 k-points, spin-polarised, light settings) on 4 vCPUs, summing to 12 min.", "r²SCAN relaxation (36 atoms, 64 k-points, 6 steps): 3.7 min on 4 vCPUs (Intel Xeon 6975P-C).", "r²SCAN single point with band energies (36 atoms, 64 k-points, bands at 85 k-points): 7.4 min on 4 vCPUs (Intel Xeon Platinum 8488C).", "r²SCAN single point with density of states (36 atoms, 32 k-points, 256-point k-mesh for the density of states): 95 s on 16 vCPUs (AMD EPYC).", "r²SCAN+SOC single point with density of states (36 atoms, 32 k-points, 256-point k-mesh for the density of states): 5.1 min on 16 vCPUs (AMD EPYC).", "r²SCAN single point, 15 runs: from 14 s (36 atoms, 18 k-points, spin-polarised) to 3.0 min (36 atoms, 128 k-points) on 16 vCPUs, summing to 15 min.", "r²SCAN relaxation, 11 runs (36 atoms): from 34 s (48 k-points, 4 steps) to 15 min (60 k-points, spin-polarised, 5 steps) on 16 vCPUs, summing to 46 min.", "r²SCAN single point with band energies (18 atoms, 5×5×5 k-mesh, bands at 122 k-points): 14 s on 16 vCPUs (AMD EPYC).", "The learned potential PET-OMat, relaxations of the shaken end members, with the choice of their supercell (36 atoms): 40 s on 4 vCPUs (AMD EPYC).", "icet and the learned potential PET-OMat, search for a special quasirandom structure, and its relaxation to start DFT from (36 atoms): 68 s on 4 vCPUs (AMD EPYC).", "Together these used 20 vCPU-hours.", "Of these, the runs added for a random alloy's supercell (methods run: a learned potential, r²SCAN) used 18 vCPU-hours.", "A calculation may also rest on runs that weren't added for it.", "Its runs, timed or not, include those on its pure end members."]}}